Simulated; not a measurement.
{"material": "amorphous Si₀.₈Mg₀.₂O₁.₈ on GaN", "family": "amorphous insulators on GaN and silicon carbide", "design": {"channel": "GaN", "host": "Si", "guest": "Mg", "share": 0.2, "nitrogen": 0}, "what": "one periodic stack of amorphous Si₀.₈Mg₀.₂O₁.₈ and GaN(0001), with two interfaces", "formula": "Ga120Mg9H18N120O90Si36", "method": "Quenched from the melt with the learned potential PET-MAD, and partly relaxed in r²SCAN with the channel's inner planes held. The barriers use this stack's line-up, HSE06 edges for the channel, and dielectric-dependent PBE0 edges for the vibrating glass. The channel is two mirrored halves, whose backs are capped with hydrogen and face each other across a gap.", "check_against_measurements": {"summary": "Barriers for holes were compared with 18 photoemission values from three groups, mostly of simple oxides on GaN. A change of insulator within one group's values was 0.63 eV off, against 1.03 eV for predicting no change, but among the metal oxides alone it was hardly better than predicting no change. Barriers for electrons failed the same check (1.6 eV off, no better than no change), and oxynitrides, the interface's own dipole and the other properties are unchecked.", "properties": {"barrier for holes": {"bar": "missed, with an error in a change of 0.63 eV, where 0.5 was allowed and predicting no change gives 1.03", "least_change_taken_as_resolved": "0.65 eV"}}, "failed": {"barrier for electrons": "an error in a change of 1.63 eV, against a bar of 0.50 and 1.60 for predicting no change"}}, "known_limit": "Against 12 measured cases on GaN and SiC, ten of this method's conduction edges were within about 0.8 eV, as often high as low. MgO's was about 3 eV too low, and that of an oxide of Al and Ti 1.5 eV too high. So a change in the barrier for electrons between insulators was no better than predicting none.", "caveats": ["By our own rule, a cell is partly crystallised if its cations' strongest Bragg peak is over half a perfect crystal's. Glassy ones have 0.15 to 0.4 of it, and some lie between.", "The hybrid's gaps of these glasses can miss those of real films by about 2 eV either way. Silica's is 9.9 eV against a measured 8.9 (Afanas'ev and Stesmans, 2000), and MgO's barriers on GaN are 2.3 eV for holes and 0.1 for electrons, against a measured 1.2 and 2.8 (Supardan and colleagues, 2019)."], "against_photoemission": "This very pair wasn't compared. In the check's SiO₂ on GaN, the barrier for holes is within 0.1 eV of the median of 2 series of measurements (whose values span 1.2 eV). This design may miss by another amount.", "quench_ps": 13.8, "partly_crystallised": false, "strongest_bragg_peak_of_the_cations": 0.157, "barriers_ev": {"electrons": 4.132, "holes": 1.421}, "r2scan_gap_at_one_k_point_ev": 1.005, "largest_force_left_ev_angstrom": 0.144, "structure_from_learned_potential": {"lattice_angstrom": [[9.567, 5.524, 0.0], [-9.567, 5.524, 0.0], [0.0, 0.0, 47.575]], "sites_fractional": [["Ga", 0.0026, 0.496, 0.5889], ["Ga", 0.1677, 0.8334, 0.5845], ["Ga", 0.0021, 0.008, 0.5923], ["Ga", 0.1685, 0.3349, 0.5877], ["Ga", 0.3434, 0.6675, 0.5903], ["Ga", 0.3367, 0.1711, 0.5926], ["Ga", 0.496, 0.4985, 0.5908], ["Ga", 0.6677, 0.843, 0.5916], ["Ga", 0.4994, 0.9983, 0.5877], ["Ga", 0.6701, 0.3287, 0.587], ["Ga", 0.8314, 0.6579, 0.5924], ["Ga", 0.8389, 0.17, 0.5854], ["N", 0.1731, 0.6677, 0.5778], ["N", 0.3308, 0.0034, 0.5764], ["N", 0.1726, 0.167, 0.5764], ["N", 0.3364, 0.4991, 0.5755], ["N", 0.5022, 0.8331, 0.575], ["N", 0.5028, 0.3362, 0.5776], ["N", 0.6667, 0.6675, 0.5807], ["N", 0.8363, 0.9982, 0.5753], ["N", 0.6674, 0.1629, 0.5737], ["N", 0.8366, 0.5017, 0.5752], ["N", 0.9972, 0.8323, 0.5799], ["N", 0.0048, 0.3368, 0.5733], ["Ga", 0.1679, 0.6652, 0.535], ["Ga", 0.3345, 0.0025, 0.5347], ["Ga", 0.1676, 0.1663, 0.5356], ["Ga", 0.3337, 0.4996, 0.5348], ["Ga", 0.5009, 0.8333, 0.5349], ["Ga", 0.4996, 0.3336, 0.5356], ["Ga", 0.6664, 0.6671, 0.5365], ["Ga", 0.8336, 0.9991, 0.535], ["Ga", 0.6669, 0.1661, 0.5338], ["Ga", 0.8339, 0.5005, 0.5348], ["Ga", 0.9979, 0.8336, 0.5357], ["Ga", 0.0007, 0.3339, 0.5336], ["N", 0.0, 0.5, 0.5217], ["N", 0.1667, 0.8333, 0.5217], ["N", 0.0, 0.0, 0.5217], ["N", 0.1667, 0.3333, 0.5217], ["N", 0.3333, 0.6667, 0.5217], ["N", 0.3333, 0.1667, 0.5217], ["N", 0.5, 0.5, 0.5217], ["N", 0.6667, 0.8333, 0.5217], ["N", 0.5, 0.0, 0.5217], ["N", 0.6667, 0.3333, 0.5217], ["N", 0.8333, 0.6667, 0.5217], ["N", 0.8333, 0.1667, 0.5217], ["Ga", 0.0, 0.5, 0.4806], ["Ga", 0.1667, 0.8333, 0.4806], ["Ga", 0.0, 0.0, 0.4806], ["Ga", 0.1667, 0.3333, 0.4806], ["Ga", 0.3333, 0.6667, 0.4806], ["Ga", 0.3333, 0.1667, 0.4806], ["Ga", 0.5, 0.5, 0.4806], ["Ga", 0.6667, 0.8333, 0.4806], ["Ga", 0.5, 0.0, 0.4806], ["Ga", 0.6667, 0.3333, 0.4806], ["Ga", 0.8333, 0.6667, 0.4806], ["Ga", 0.8333, 0.1667, 0.4806], ["N", 0.1667, 0.6667, 0.4671], ["N", 0.3333, 1.0, 0.4671], ["N", 0.1667, 0.1667, 0.4671], ["N", 0.3333, 0.5, 0.4671], ["N", 0.5, 0.8333, 0.4671], ["N", 0.5, 0.3333, 0.4671], ["N", 0.6667, 0.6667, 0.4671], ["N", 0.8333, 1.0, 0.4671], ["N", 0.6667, 0.1667, 0.4671], ["N", 0.8333, 0.5, 0.4671], ["N", 0.0, 0.8333, 0.4671], ["N", 1.0, 0.3333, 0.4671], ["Ga", 0.1667, 0.6667, 0.426], ["Ga", 0.3333, 1.0, 0.426], ["Ga", 0.1667, 0.1667, 0.426], ["Ga", 0.3333, 0.5, 0.426], ["Ga", 0.5, 0.8333, 0.426], ["Ga", 0.5, 0.3333, 0.426], ["Ga", 0.6667, 0.6667, 0.426], ["Ga", 0.8333, 1.0, 0.426], ["Ga", 0.6667, 0.1667, 0.426], ["Ga", 0.8333, 0.5, 0.426], ["Ga", 0.0, 0.8333, 0.426], ["Ga", 1.0, 0.3333, 0.426], ["N", 0.0, 0.5, 0.4125], ["N", 0.1667, 0.8333, 0.4125], ["N", 0.0, 0.0, 0.4125], ["N", 0.1667, 0.3333, 0.4125], ["N", 0.3333, 0.6667, 0.4125], ["N", 0.3333, 0.1667, 0.4125], ["N", 0.5, 0.5, 0.4125], ["N", 0.6667, 0.8333, 0.4125], ["N", 0.5, 0.0, 0.4125], ["N", 0.6667, 0.3333, 0.4125], ["N", 0.8333, 0.6667, 0.4125], ["N", 0.8333, 0.1667, 0.4125], ["Ga", 0.0, 0.5, 0.3714], ["Ga", 0.1667, 0.8333, 0.3714], ["Ga", 0.0, 0.0, 0.3714], ["Ga", 0.1667, 0.3333, 0.3714], ["Ga", 0.3333, 0.6667, 0.3714], ["Ga", 0.3333, 0.1667, 0.3714], ["Ga", 0.5, 0.5, 0.3714], ["Ga", 0.6667, 0.8333, 0.3714], ["Ga", 0.5, 0.0, 0.3714], ["Ga", 0.6667, 0.3333, 0.3714], ["Ga", 0.8333, 0.6667, 0.3714], ["Ga", 0.8333, 0.1667, 0.3714], ["N", 0.1667, 0.6667, 0.3579], ["N", 0.3333, 1.0, 0.3579], ["N", 0.1667, 0.1667, 0.3579], ["N", 0.3333, 0.5, 0.3579], ["N", 0.5, 0.8333, 0.3579], ["N", 0.5, 0.3333, 0.3579], ["N", 0.6667, 0.6667, 0.3579], ["N", 0.8333, 1.0, 0.3579], ["N", 0.6667, 0.1667, 0.3579], ["N", 0.8333, 0.5, 0.3579], ["N", 0.0, 0.8333, 0.3579], ["N", 1.0, 0.3333, 0.3579], ["H", 0.3333, 1.0, 0.3365], ["H", 0.1667, 0.1667, 0.3365], ["H", 0.3333, 0.5, 0.3365], ["H", 0.5, 0.8333, 0.3365], ["H", 0.6667, 0.6667, 0.3365], ["H", 0.6667, 0.1667, 0.3365], ["H", 0.8333, 0.5, 0.3365], ["H", 0.0, 0.8333, 0.3365], ["H", 1.0, 0.3333, 0.3365], ["Ga", 0.0054, 0.5051, 0.9985], ["Ga", 0.1614, 0.8302, 0.002], ["Ga", 0.0017, 0.0004, 0.0028], ["Ga", 0.1727, 0.3402, 0.9962], ["Ga", 0.3408, 0.6695, 0.9999], ["Ga", 0.3345, 0.1665, 0.0011], ["Ga", 0.5134, 0.503, 0.9999], ["Ga", 0.6742, 0.8348, 0.0026], ["Ga", 0.4992, 0.9995, 0.001], ["Ga", 0.6596, 0.3251, 0.9962], ["Ga", 0.8054, 0.6485, 0.0002], ["Ga", 0.8311, 0.1636, 0.0014], ["N", 0.1722, 0.6676, 0.0137], ["N", 0.3298, 0.9963, 0.0144], ["N", 0.1677, 0.1724, 0.0132], ["N", 0.3396, 0.4999, 0.0113], ["N", 0.5062, 0.8361, 0.0137], ["N", 0.5021, 0.3319, 0.0135], ["N", 0.6622, 0.6701, 0.0174], ["N", 0.8367, 0.0016, 0.0159], ["N", 0.6654, 0.1659, 0.0137], ["N", 0.8306, 0.4936, 0.0109], ["N", 0.9875, 0.8231, 0.0126], ["N", 0.0035, 0.336, 0.0108], ["Ga", 0.1677, 0.6666, 0.0546], ["Ga", 0.3332, 0.9998, 0.055], ["Ga", 0.1675, 0.1687, 0.0543], ["Ga", 0.3344, 0.4994, 0.0536], ["Ga", 0.501, 0.8338, 0.0547], ["Ga", 0.5012, 0.3334, 0.0543], ["Ga", 0.6663, 0.6672, 0.0566], ["Ga", 0.8334, 0.0, 0.0558], ["Ga", 0.6663, 0.1671, 0.0544], ["Ga", 0.8325, 0.4982, 0.0534], ["Ga", 0.9975, 0.8314, 0.0544], ["Ga", 0.0015, 0.3339, 0.0535], ["N", 0.0, 0.5, 0.068], ["N", 0.1667, 0.8333, 0.068], ["N", 0.0, 0.0, 0.068], ["N", 0.1667, 0.3333, 0.068], ["N", 0.3333, 0.6667, 0.068], ["N", 0.3333, 0.1667, 0.068], ["N", 0.5, 0.5, 0.068], ["N", 0.6667, 0.8333, 0.068], ["N", 0.5, 0.0, 0.068], ["N", 0.6667, 0.3333, 0.068], ["N", 0.8333, 0.6667, 0.068], ["N", 0.8333, 0.1667, 0.068], ["Ga", 0.0, 0.5, 0.1092], ["Ga", 0.1667, 0.8333, 0.1092], ["Ga", 0.0, 0.0, 0.1092], ["Ga", 0.1667, 0.3333, 0.1092], ["Ga", 0.3333, 0.6667, 0.1092], ["Ga", 0.3333, 0.1667, 0.1092], ["Ga", 0.5, 0.5, 0.1092], ["Ga", 0.6667, 0.8333, 0.1092], ["Ga", 0.5, 0.0, 0.1092], ["Ga", 0.6667, 0.3333, 0.1092], ["Ga", 0.8333, 0.6667, 0.1092], ["Ga", 0.8333, 0.1667, 0.1092], ["N", 0.1667, 0.6667, 0.1226], ["N", 0.3333, 1.0, 0.1226], ["N", 0.1667, 0.1667, 0.1226], ["N", 0.3333, 0.5, 0.1226], ["N", 0.5, 0.8333, 0.1226], ["N", 0.5, 0.3333, 0.1226], ["N", 0.6667, 0.6667, 0.1226], ["N", 0.8333, 1.0, 0.1226], ["N", 0.6667, 0.1667, 0.1226], ["N", 0.8333, 0.5, 0.1226], ["N", 0.0, 0.8333, 0.1226], ["N", 1.0, 0.3333, 0.1226], ["Ga", 0.1667, 0.6667, 0.1638], ["Ga", 0.3333, 1.0, 0.1638], ["Ga", 0.1667, 0.1667, 0.1638], ["Ga", 0.3333, 0.5, 0.1638], ["Ga", 0.5, 0.8333, 0.1638], ["Ga", 0.5, 0.3333, 0.1638], ["Ga", 0.6667, 0.6667, 0.1638], ["Ga", 0.8333, 1.0, 0.1638], ["Ga", 0.6667, 0.1667, 0.1638], ["Ga", 0.8333, 0.5, 0.1638], ["Ga", 0.0, 0.8333, 0.1638], ["Ga", 1.0, 0.3333, 0.1638], ["N", 0.0, 0.5, 0.1772], ["N", 0.1667, 0.8333, 0.1772], ["N", 0.0, 0.0, 0.1772], ["N", 0.1667, 0.3333, 0.1772], ["N", 0.3333, 0.6667, 0.1772], ["N", 0.3333, 0.1667, 0.1772], ["N", 0.5, 0.5, 0.1772], ["N", 0.6667, 0.8333, 0.1772], ["N", 0.5, 0.0, 0.1772], ["N", 0.6667, 0.3333, 0.1772], ["N", 0.8333, 0.6667, 0.1772], ["N", 0.8333, 0.1667, 0.1772], ["Ga", 0.0, 0.5, 0.2184], ["Ga", 0.1667, 0.8333, 0.2184], ["Ga", 0.0, 0.0, 0.2184], ["Ga", 0.1667, 0.3333, 0.2184], ["Ga", 0.3333, 0.6667, 0.2184], ["Ga", 0.3333, 0.1667, 0.2184], ["Ga", 0.5, 0.5, 0.2184], ["Ga", 0.6667, 0.8333, 0.2184], ["Ga", 0.5, 0.0, 0.2184], ["Ga", 0.6667, 0.3333, 0.2184], ["Ga", 0.8333, 0.6667, 0.2184], ["Ga", 0.8333, 0.1667, 0.2184], ["N", 0.1667, 0.6667, 0.2318], ["N", 0.3333, 1.0, 0.2318], ["N", 0.1667, 0.1667, 0.2318], ["N", 0.3333, 0.5, 0.2318], ["N", 0.5, 0.8333, 0.2318], ["N", 0.5, 0.3333, 0.2318], ["N", 0.6667, 0.6667, 0.2318], ["N", 0.8333, 1.0, 0.2318], ["N", 0.6667, 0.1667, 0.2318], ["N", 0.8333, 0.5, 0.2318], ["N", 0.0, 0.8333, 0.2318], ["N", 1.0, 0.3333, 0.2318], ["H", 0.3333, 1.0, 0.2533], ["H", 0.1667, 0.1667, 0.2533], ["H", 0.3333, 0.5, 0.2533], ["H", 0.5, 0.8333, 0.2533], ["H", 0.6667, 0.6667, 0.2533], ["H", 0.6667, 0.1667, 0.2533], ["H", 0.8333, 0.5, 0.2533], ["H", 0.0, 0.8333, 0.2533], ["H", 1.0, 0.3333, 0.2533], ["O", 0.0801, 0.4278, 0.9118], ["Si", 0.3892, 0.0879, 0.8804], ["Si", 0.8829, 0.7062, 0.6573], ["O", 0.1592, 0.2421, 0.9083], ["O", 0.2712, 0.1025, 0.7236], ["O", 0.3225, 0.1528, 0.9638], ["O", 0.6922, 0.5038, 0.8467], ["O", 0.0254, 0.0405, 0.8716], ["O", 0.0557, 0.9837, 0.8204], ["O", 0.2809, 0.2555, 0.6779], ["O", 0.0458, 0.5534, 0.9609], ["O", 0.8677, 0.1893, 0.6234], ["Si", 0.4007, 0.6516, 0.7943], ["O", 0.6877, 0.2825, 0.7196], ["Si", 0.4113, 0.3088, 0.6568], ["O", 0.6275, 0.2524, 0.9602], ["O", 0.5535, 0.7551, 0.781], ["Si", 0.9319, 0.2054, 0.7762], ["O", 0.457, 0.1255, 0.9127], ["Si", 0.8092, 0.6324, 0.772], ["Si", 0.2823, 0.6244, 0.7029], ["O", 0.3212, 0.5501, 0.6763], ["O", 0.3903, 0.0083, 0.8062], ["Si", 0.2889, 0.8705, 0.7877], ["O", 0.3046, 0.169, 0.8736], ["Si", 0.0401, 0.6793, 0.9456], ["O", 0.74, 0.8334, 0.9642], ["Si", 0.5284, 0.105, 0.8241], ["Si", 0.8355, 0.4385, 0.6393], ["Si", 0.2085, 0.4011, 0.921], ["O", 0.5983, 0.0339, 0.746], ["Si", 0.9178, 0.11, 0.6949], ["Si", 0.8125, 0.5234, 0.9081], ["O", 0.0584, 0.4208, 0.8549], ["O", 0.6192, 0.026, 0.8228], ["Mg", 0.3953, 0.593, 0.8655], ["O", 0.3756, 0.1931, 0.6315], ["O", 0.9887, 0.2242, 0.6699], ["O", 0.9247, 0.6185, 0.7552], ["O", 0.819, 0.2041, 0.854], ["O", 0.4192, 0.7443, 0.7163], ["Si", 0.1629, 0.8102, 0.6845], ["O", 0.4954, 0.9991, 0.6245], ["O", 0.9866, 0.4846, 0.6268], ["O", 0.0236, 0.0715, 0.6282], ["O", 0.8219, 0.5834, 0.6314], ["O", 0.2072, 0.6504, 0.878], ["O", 0.8212, 0.9738, 0.835], ["Si", 0.2297, 0.7846, 0.8956], ["O", 0.1849, 0.5027, 0.7251], ["O", 0.2952, 0.952, 0.6778], ["O", 0.2918, 0.915, 0.7547], ["Mg", 0.3014, 0.996, 0.9426], ["O", 0.7459, 0.6983, 0.7497], ["O", 0.5397, 0.3169, 0.675], ["Si", 0.1594, 0.1126, 0.8916], ["Si", 0.9415, 0.9414, 0.8453], ["O", 0.7465, 0.6187, 0.8974], ["O", 0.8642, 0.4314, 0.8247], ["Si", 0.8447, 0.9958, 0.9531], ["O", 0.591, 0.7065, 0.6646], ["O", 0.8698, 0.6103, 0.9387], ["O", 0.9221, 0.5105, 0.8876], ["Si", 0.437, 0.5973, 0.6526], ["O", 0.8741, 0.7688, 0.7949], ["Si", 0.6919, 0.9947, 0.9084], ["O", 0.8357, 0.9985, 0.9187], ["Mg", 0.4352, 0.0673, 0.6544], ["O", 0.3405, 0.8327, 0.9207], ["O", 0.0516, 0.1103, 0.7089], ["O", 0.6485, 0.5469, 0.971], ["O", 0.0823, 0.9532, 0.7631], ["O", 0.8074, 0.6581, 0.686], ["O", 0.198, 0.3547, 0.9552], ["O", 0.4104, 0.6603, 0.6244], ["Si", 0.7278, 0.1755, 0.7368], ["O", 0.8055, 0.9609, 0.6794], ["O", 0.9702, 0.2705, 0.8083], ["O", 0.5773, 0.8583, 0.9261], ["Si", 0.2209, 0.4178, 0.7483], ["Si", 0.0399, 0.8827, 0.7943], ["Mg", 0.7499, 0.8466, 0.7752], ["Si", 0.6171, 0.2205, 0.9275], ["O", 0.2909, 0.3436, 0.7297], ["O", 0.4514, 0.4584, 0.6398], ["O", 0.3459, 0.5129, 0.9054], ["O", 0.6837, 0.3689, 0.9115], ["O", 0.1522, 0.3444, 0.6252], ["O", 0.8409, 0.8071, 0.64], ["Si", 0.4422, 0.8272, 0.9447], ["Si", 0.186, 0.9532, 0.7386], ["O", 0.4562, 0.9585, 0.9629], ["O", 0.6925, 0.1361, 0.9165], ["O", 0.8293, 0.2589, 0.7632], ["O", 0.5063, 0.1205, 0.8576], ["O", 0.3208, 0.5169, 0.773], ["Si", 0.927, 0.3326, 0.8338], ["Si", 0.7165, 0.4268, 0.8196], ["O", 0.3344, 0.7553, 0.7849], ["O", 0.9982, 0.0308, 0.9637], ["O", 0.601, 0.2645, 0.8141], ["O", 0.133, 0.8245, 0.9628], ["Mg", 0.8821, 0.6932, 0.7223], ["Mg", 0.6818, 0.0818, 0.6406], ["Si", 0.6647, 0.2852, 0.6864], ["O", 0.7061, 0.5027, 0.7917], ["O", 0.7007, 0.3132, 0.6239], ["Mg", 0.6956, 0.6683, 0.9387], ["O", 0.8662, 0.778, 0.8541], ["O", 0.2785, 0.92, 0.8767], ["O", 0.6198, 0.1365, 0.6726], ["Mg", 0.1738, 0.1605, 0.9462], ["O", 0.3835, 0.686, 0.962], ["O", 0.8131, 0.4081, 0.6724], ["Si", 0.062, 0.4977, 0.8836], ["Si", 0.015, 0.2091, 0.6373], ["O", 0.0884, 0.7301, 0.9133], ["O", 0.135, 0.8125, 0.8008], ["O", 0.167, 0.0223, 0.9172], ["Si", 0.7313, 0.8456, 0.6551], ["O", 0.6889, 0.9097, 0.6284], ["O", 0.0914, 0.8347, 0.7142], ["O", 0.8667, 0.0417, 0.7749], ["O", 0.8317, 0.1514, 0.7152], ["O", 0.1794, 0.6753, 0.6889], ["Mg", 0.4864, 0.8417, 0.7498], ["Si", 0.7301, 0.0395, 0.8465], ["Si", 0.7158, 0.644, 0.8633], ["O", 0.5904, 0.6696, 0.8651], ["O", 0.6581, 0.9614, 0.8758], ["Si", 0.2228, 0.2064, 0.7102], ["O", 0.0811, 0.2884, 0.7604], ["O", 0.8023, 0.1049, 0.9649], ["O", 0.3733, 0.6114, 0.8263], ["O", 0.0493, 0.7693, 0.6584]]}, "structure_after_r2scan": {"lattice_angstrom": [[9.567, 5.524, 0.0], [-9.567, 5.524, 0.0], [0.0, 0.0, 47.575]], "sites_fractional": [["Ga", 0.0005, 0.4964, 0.5895], ["Ga", 0.1666, 0.8341, 0.5852], ["Ga", 0.0005, 0.0092, 0.5927], ["Ga", 0.1668, 0.3353, 0.5882], ["Ga", 0.3404, 0.6677, 0.5903], ["Ga", 0.3357, 0.1717, 0.593], ["Ga", 0.4946, 0.4989, 0.5909], ["Ga", 0.666, 0.844, 0.5915], ["Ga", 0.4977, 0.9987, 0.5883], ["Ga", 0.6688, 0.3295, 0.5874], ["Ga", 0.8298, 0.6592, 0.5921], ["Ga", 0.8366, 0.1701, 0.5859], ["N", 0.1705, 0.6678, 0.5776], ["N", 0.3293, 0.004, 0.5765], ["N", 0.1715, 0.1679, 0.5766], ["N", 0.3349, 0.4996, 0.5756], ["N", 0.4998, 0.8335, 0.5751], ["N", 0.5015, 0.3365, 0.5776], ["N", 0.6651, 0.6684, 0.5804], ["N", 0.8351, 0.9992, 0.5754], ["N", 0.6662, 0.164, 0.574], ["N", 0.8354, 0.5027, 0.5752], ["N", 0.9961, 0.8335, 0.5798], ["N", 0.0031, 0.3373, 0.5736], ["Ga", 0.1675, 0.6653, 0.5353], ["Ga", 0.3342, 0.0025, 0.535], ["Ga", 0.1676, 0.1665, 0.5359], ["Ga", 0.3335, 0.4996, 0.535], ["Ga", 0.5006, 0.8335, 0.5351], ["Ga", 0.4995, 0.3336, 0.5358], ["Ga", 0.6661, 0.6671, 0.5366], ["Ga", 0.8336, 0.9994, 0.5352], ["Ga", 0.6669, 0.1662, 0.5341], ["Ga", 0.8339, 0.5005, 0.535], ["Ga", 0.9978, 0.8339, 0.536], ["Ga", 0.0006, 0.334, 0.534], ["N", 0.0, 0.5, 0.5217], ["N", 0.1667, 0.8333, 0.5217], ["N", 0.0, 0.0, 0.5217], ["N", 0.1667, 0.3333, 0.5217], ["N", 0.3333, 0.6667, 0.5217], ["N", 0.3333, 0.1667, 0.5217], ["N", 0.5, 0.5, 0.5217], ["N", 0.6667, 0.8333, 0.5217], ["N", 0.5, 0.0, 0.5217], ["N", 0.6667, 0.3333, 0.5217], ["N", 0.8333, 0.6667, 0.5217], ["N", 0.8333, 0.1667, 0.5217], ["Ga", 0.0, 0.5, 0.4806], ["Ga", 0.1667, 0.8333, 0.4806], ["Ga", 0.0, 0.0, 0.4806], ["Ga", 0.1667, 0.3333, 0.4806], ["Ga", 0.3333, 0.6667, 0.4806], ["Ga", 0.3333, 0.1667, 0.4806], ["Ga", 0.5, 0.5, 0.4806], ["Ga", 0.6667, 0.8333, 0.4806], ["Ga", 0.5, 0.0, 0.4806], ["Ga", 0.6667, 0.3333, 0.4806], ["Ga", 0.8333, 0.6667, 0.4806], ["Ga", 0.8333, 0.1667, 0.4806], ["N", 0.1667, 0.6667, 0.4671], ["N", 0.3333, 1.0, 0.4671], ["N", 0.1667, 0.1667, 0.4671], ["N", 0.3333, 0.5, 0.4671], ["N", 0.5, 0.8333, 0.4671], ["N", 0.5, 0.3333, 0.4671], ["N", 0.6667, 0.6667, 0.4671], ["N", 0.8333, 1.0, 0.4671], ["N", 0.6667, 0.1667, 0.4671], ["N", 0.8333, 0.5, 0.4671], ["N", 0.0, 0.8333, 0.4671], ["N", 1.0, 0.3333, 0.4671], ["Ga", 0.1667, 0.6667, 0.426], ["Ga", 0.3333, 1.0, 0.426], ["Ga", 0.1667, 0.1667, 0.426], ["Ga", 0.3333, 0.5, 0.426], ["Ga", 0.5, 0.8333, 0.426], ["Ga", 0.5, 0.3333, 0.426], ["Ga", 0.6667, 0.6667, 0.426], ["Ga", 0.8333, 1.0, 0.426], ["Ga", 0.6667, 0.1667, 0.426], ["Ga", 0.8333, 0.5, 0.426], ["Ga", 0.0, 0.8333, 0.426], ["Ga", 1.0, 0.3333, 0.426], ["N", 0.0, 0.5, 0.4125], ["N", 0.1667, 0.8333, 0.4125], ["N", 0.0, 0.0, 0.4125], ["N", 0.1667, 0.3333, 0.4125], ["N", 0.3333, 0.6667, 0.4125], ["N", 0.3333, 0.1667, 0.4125], ["N", 0.5, 0.5, 0.4125], ["N", 0.6667, 0.8333, 0.4125], ["N", 0.5, 0.0, 0.4125], ["N", 0.6667, 0.3333, 0.4125], ["N", 0.8333, 0.6667, 0.4125], ["N", 0.8333, 0.1667, 0.4125], ["Ga", 0.0, 0.5, 0.3714], ["Ga", 0.1667, 0.8333, 0.3714], ["Ga", 0.0, 0.0, 0.3714], ["Ga", 0.1667, 0.3333, 0.3714], ["Ga", 0.3333, 0.6667, 0.3714], ["Ga", 0.3333, 0.1667, 0.3714], ["Ga", 0.5, 0.5, 0.3714], ["Ga", 0.6667, 0.8333, 0.3714], ["Ga", 0.5, 0.0, 0.3714], ["Ga", 0.6667, 0.3333, 0.3714], ["Ga", 0.8333, 0.6667, 0.3714], ["Ga", 0.8333, 0.1667, 0.3714], ["N", 0.1667, 0.6667, 0.3579], ["N", 0.3333, 1.0, 0.3579], ["N", 0.1667, 0.1667, 0.3579], ["N", 0.3333, 0.5, 0.3579], ["N", 0.5, 0.8333, 0.3579], ["N", 0.5, 0.3333, 0.3579], ["N", 0.6667, 0.6667, 0.3579], ["N", 0.8333, 1.0, 0.3579], ["N", 0.6667, 0.1667, 0.3579], ["N", 0.8333, 0.5, 0.3579], ["N", 0.0, 0.8333, 0.3579], ["N", 1.0, 0.3333, 0.3579], ["H", 0.3333, 1.0, 0.3365], ["H", 0.1667, 0.1667, 0.3365], ["H", 0.3333, 0.5, 0.3365], ["H", 0.5, 0.8333, 0.3365], ["H", 0.6667, 0.6667, 0.3365], ["H", 0.6667, 0.1667, 0.3365], ["H", 0.8333, 0.5, 0.3365], ["H", 0.0, 0.8333, 0.3365], ["H", 1.0, 0.3333, 0.3365], ["Ga", 0.0024, 0.5043, 0.9986], ["Ga", 0.1588, 0.8295, 0.0016], ["Ga", 0.999, 0.0015, 0.0025], ["Ga", 0.1704, 0.34, 0.9958], ["Ga", 0.3381, 0.6689, 0.9999], ["Ga", 0.3311, 0.1655, 0.001], ["Ga", 0.5111, 0.5029, 0.9999], ["Ga", 0.6723, 0.8344, 0.0023], ["Ga", 0.4955, 0.9987, 0.0004], ["Ga", 0.656, 0.3247, 0.9962], ["Ga", 0.8044, 0.6494, 0.0001], ["Ga", 0.827, 0.1622, 0.0015], ["N", 0.1697, 0.6672, 0.0137], ["N", 0.327, 0.9955, 0.0143], ["N", 0.1651, 0.1728, 0.0132], ["N", 0.3372, 0.4994, 0.0114], ["N", 0.5044, 0.836, 0.0135], ["N", 0.4989, 0.3311, 0.0135], ["N", 0.6608, 0.6701, 0.0174], ["N", 0.8343, 0.0008, 0.016], ["N", 0.6617, 0.1651, 0.0136], ["N", 0.8279, 0.4934, 0.011], ["N", 0.986, 0.8244, 0.0125], ["N", 0.0007, 0.3349, 0.0107], ["Ga", 0.1675, 0.6668, 0.0545], ["Ga", 0.3329, 0.9996, 0.0548], ["Ga", 0.1671, 0.1688, 0.0542], ["Ga", 0.3341, 0.4993, 0.0534], ["Ga", 0.501, 0.834, 0.0545], ["Ga", 0.5007, 0.3332, 0.0542], ["Ga", 0.6662, 0.6673, 0.0565], ["Ga", 0.8331, 0.9998, 0.0558], ["Ga", 0.6655, 0.1668, 0.0543], ["Ga", 0.832, 0.4982, 0.0534], ["Ga", 0.9972, 0.8316, 0.0542], ["Ga", 0.0012, 0.3337, 0.0533], ["N", 0.0, 0.5, 0.068], ["N", 0.1667, 0.8333, 0.068], ["N", 0.0, 0.0, 0.068], ["N", 0.1667, 0.3333, 0.068], ["N", 0.3333, 0.6667, 0.068], ["N", 0.3333, 0.1667, 0.068], ["N", 0.5, 0.5, 0.068], ["N", 0.6667, 0.8333, 0.068], ["N", 0.5, 0.0, 0.068], ["N", 0.6667, 0.3333, 0.068], ["N", 0.8333, 0.6667, 0.068], ["N", 0.8333, 0.1667, 0.068], ["Ga", 0.0, 0.5, 0.1092], ["Ga", 0.1667, 0.8333, 0.1092], ["Ga", 0.0, 0.0, 0.1092], ["Ga", 0.1667, 0.3333, 0.1092], ["Ga", 0.3333, 0.6667, 0.1092], ["Ga", 0.3333, 0.1667, 0.1092], ["Ga", 0.5, 0.5, 0.1092], ["Ga", 0.6667, 0.8333, 0.1092], ["Ga", 0.5, 0.0, 0.1092], ["Ga", 0.6667, 0.3333, 0.1092], ["Ga", 0.8333, 0.6667, 0.1092], ["Ga", 0.8333, 0.1667, 0.1092], ["N", 0.1667, 0.6667, 0.1226], ["N", 0.3333, 1.0, 0.1226], ["N", 0.1667, 0.1667, 0.1226], ["N", 0.3333, 0.5, 0.1226], ["N", 0.5, 0.8333, 0.1226], ["N", 0.5, 0.3333, 0.1226], ["N", 0.6667, 0.6667, 0.1226], ["N", 0.8333, 1.0, 0.1226], ["N", 0.6667, 0.1667, 0.1226], ["N", 0.8333, 0.5, 0.1226], ["N", 0.0, 0.8333, 0.1226], ["N", 1.0, 0.3333, 0.1226], ["Ga", 0.1667, 0.6667, 0.1638], ["Ga", 0.3333, 1.0, 0.1638], ["Ga", 0.1667, 0.1667, 0.1638], ["Ga", 0.3333, 0.5, 0.1638], ["Ga", 0.5, 0.8333, 0.1638], ["Ga", 0.5, 0.3333, 0.1638], ["Ga", 0.6667, 0.6667, 0.1638], ["Ga", 0.8333, 1.0, 0.1638], ["Ga", 0.6667, 0.1667, 0.1638], ["Ga", 0.8333, 0.5, 0.1638], ["Ga", 0.0, 0.8333, 0.1638], ["Ga", 1.0, 0.3333, 0.1638], ["N", 0.0, 0.5, 0.1772], ["N", 0.1667, 0.8333, 0.1772], ["N", 0.0, 0.0, 0.1772], ["N", 0.1667, 0.3333, 0.1772], ["N", 0.3333, 0.6667, 0.1772], ["N", 0.3333, 0.1667, 0.1772], ["N", 0.5, 0.5, 0.1772], ["N", 0.6667, 0.8333, 0.1772], ["N", 0.5, 0.0, 0.1772], ["N", 0.6667, 0.3333, 0.1772], ["N", 0.8333, 0.6667, 0.1772], ["N", 0.8333, 0.1667, 0.1772], ["Ga", 0.0, 0.5, 0.2184], ["Ga", 0.1667, 0.8333, 0.2184], ["Ga", 0.0, 0.0, 0.2184], ["Ga", 0.1667, 0.3333, 0.2184], ["Ga", 0.3333, 0.6667, 0.2184], ["Ga", 0.3333, 0.1667, 0.2184], ["Ga", 0.5, 0.5, 0.2184], ["Ga", 0.6667, 0.8333, 0.2184], ["Ga", 0.5, 0.0, 0.2184], ["Ga", 0.6667, 0.3333, 0.2184], ["Ga", 0.8333, 0.6667, 0.2184], ["Ga", 0.8333, 0.1667, 0.2184], ["N", 0.1667, 0.6667, 0.2318], ["N", 0.3333, 1.0, 0.2318], ["N", 0.1667, 0.1667, 0.2318], ["N", 0.3333, 0.5, 0.2318], ["N", 0.5, 0.8333, 0.2318], ["N", 0.5, 0.3333, 0.2318], ["N", 0.6667, 0.6667, 0.2318], ["N", 0.8333, 1.0, 0.2318], ["N", 0.6667, 0.1667, 0.2318], ["N", 0.8333, 0.5, 0.2318], ["N", 0.0, 0.8333, 0.2318], ["N", 1.0, 0.3333, 0.2318], ["H", 0.3333, 1.0, 0.2533], ["H", 0.1667, 0.1667, 0.2533], ["H", 0.3333, 0.5, 0.2533], ["H", 0.5, 0.8333, 0.2533], ["H", 0.6667, 0.6667, 0.2533], ["H", 0.6667, 0.1667, 0.2533], ["H", 0.8333, 0.5, 0.2533], ["H", 0.0, 0.8333, 0.2533], ["H", 1.0, 0.3333, 0.2533], ["O", 0.0715, 0.4258, 0.9118], ["Si", 0.3772, 0.0839, 0.8807], ["Si", 0.877, 0.7144, 0.6571], ["O", 0.1507, 0.2413, 0.9079], ["O", 0.2583, 0.099, 0.7229], ["O", 0.3083, 0.1445, 0.964], ["O", 0.6872, 0.5013, 0.8468], ["O", 0.0148, 0.0402, 0.871], ["O", 0.0377, 0.9859, 0.8191], ["O", 0.2699, 0.2512, 0.6778], ["O", 0.0392, 0.549, 0.961], ["O", 0.8623, 0.1895, 0.6239], ["Si", 0.3799, 0.6472, 0.7925], ["O", 0.6796, 0.2896, 0.7199], ["Si", 0.4028, 0.3115, 0.6573], ["O", 0.6137, 0.2464, 0.9606], ["O", 0.5283, 0.7507, 0.7774], ["Si", 0.9095, 0.1923, 0.7761], ["O", 0.444, 0.1196, 0.9132], ["Si", 0.7975, 0.6278, 0.7718], ["Si", 0.2512, 0.6118, 0.7018], ["O", 0.3039, 0.5433, 0.6764], ["O", 0.3729, 0.0031, 0.8078], ["Si", 0.2695, 0.8681, 0.7889], ["O", 0.2943, 0.1662, 0.874], ["Si", 0.0308, 0.6724, 0.9452], ["O", 0.7388, 0.8304, 0.9641], ["Si", 0.5141, 0.1008, 0.8248], ["Si", 0.8329, 0.4453, 0.6398], ["Si", 0.2016, 0.4009, 0.9203], ["O", 0.5815, 0.0297, 0.7413], ["Si", 0.9071, 0.1126, 0.6946], ["Si", 0.8019, 0.5168, 0.9076], ["O", 0.046, 0.4098, 0.8546], ["O", 0.6031, 0.0201, 0.8234], ["Mg", 0.3902, 0.5881, 0.8636], ["O", 0.3703, 0.196, 0.632], ["O", 0.9841, 0.2279, 0.67], ["O", 0.9195, 0.6201, 0.7562], ["O", 0.8044, 0.1975, 0.8548], ["O", 0.3808, 0.7375, 0.7157], ["Si", 0.1524, 0.8059, 0.684], ["O", 0.4939, 0.0091, 0.6248], ["O", 0.9831, 0.4869, 0.6274], ["O", 0.0173, 0.071, 0.6286], ["O", 0.8221, 0.5908, 0.6313], ["O", 0.1925, 0.6444, 0.8768], ["O", 0.8027, 0.9653, 0.836], ["Si", 0.2176, 0.7776, 0.8949], ["O", 0.1541, 0.4874, 0.7235], ["O", 0.2951, 0.9384, 0.6783], ["O", 0.2785, 0.9177, 0.756], ["Mg", 0.2862, 0.9892, 0.942], ["O", 0.7291, 0.6838, 0.7486], ["O", 0.5332, 0.3261, 0.6757], ["Si", 0.1477, 0.1098, 0.8913], ["Si", 0.9287, 0.9397, 0.845], ["O", 0.7412, 0.617, 0.8971], ["O", 0.8527, 0.4229, 0.8247], ["Si", 0.8361, 0.9939, 0.9528], ["O", 0.5759, 0.7089, 0.6654], ["O", 0.8602, 0.6017, 0.9386], ["O", 0.9096, 0.5003, 0.8875], ["Si", 0.4223, 0.5966, 0.6532], ["O", 0.8552, 0.7665, 0.794], ["Si", 0.6814, 0.9945, 0.9087], ["O", 0.8269, 0.0003, 0.9186], ["Mg", 0.4279, 0.0684, 0.6554], ["O", 0.3286, 0.8223, 0.92], ["O", 0.0365, 0.1026, 0.7081], ["O", 0.6444, 0.545, 0.9711], ["O", 0.0647, 0.9501, 0.7619], ["O", 0.8021, 0.6644, 0.6857], ["O", 0.1946, 0.356, 0.9548], ["O", 0.3956, 0.6616, 0.6254], ["Si", 0.7137, 0.1747, 0.7359], ["O", 0.7896, 0.9673, 0.6782], ["O", 0.9484, 0.2527, 0.8085], ["O", 0.5707, 0.8607, 0.9274], ["Si", 0.1944, 0.409, 0.7475], ["Si", 0.0201, 0.8828, 0.7933], ["Mg", 0.725, 0.8337, 0.772], ["Si", 0.6042, 0.2171, 0.9277], ["O", 0.2693, 0.3372, 0.7295], ["O", 0.4418, 0.4608, 0.6405], ["O", 0.3373, 0.5116, 0.9042], ["O", 0.6685, 0.3659, 0.9119], ["O", 0.1479, 0.3441, 0.6255], ["O", 0.8255, 0.8076, 0.6398], ["Si", 0.4303, 0.8222, 0.9444], ["Si", 0.1728, 0.9505, 0.7384], ["O", 0.4381, 0.9499, 0.9631], ["O", 0.6838, 0.1367, 0.9169], ["O", 0.8057, 0.2466, 0.764], ["O", 0.4961, 0.1176, 0.8585], ["O", 0.2933, 0.5114, 0.7718], ["Si", 0.9125, 0.322, 0.8339], ["Si", 0.7067, 0.4216, 0.8195], ["O", 0.3096, 0.7495, 0.7855], ["O", 0.9917, 0.0376, 0.9639], ["O", 0.5874, 0.2599, 0.8145], ["O", 0.1214, 0.8177, 0.9627], ["Mg", 0.873, 0.6839, 0.7223], ["Mg", 0.6773, 0.0848, 0.6419], ["Si", 0.6584, 0.2938, 0.6867], ["O", 0.6974, 0.4979, 0.7918], ["O", 0.6985, 0.3199, 0.6245], ["Mg", 0.695, 0.6639, 0.9382], ["O", 0.8622, 0.7773, 0.8542], ["O", 0.2662, 0.9162, 0.8771], ["O", 0.6141, 0.1456, 0.6728], ["Mg", 0.1669, 0.1614, 0.9455], ["O", 0.3755, 0.6819, 0.962], ["O", 0.8074, 0.4165, 0.6728], ["Si", 0.0507, 0.4903, 0.8829], ["Si", 0.01, 0.2095, 0.6376], ["O", 0.0777, 0.7247, 0.9131], ["O", 0.1151, 0.8137, 0.8011], ["O", 0.1525, 0.0188, 0.9171], ["Si", 0.716, 0.8456, 0.6549], ["O", 0.6755, 0.909, 0.6279], ["O", 0.0834, 0.8315, 0.7138], ["O", 0.8449, 0.0291, 0.7737], ["O", 0.8264, 0.1615, 0.7146], ["O", 0.1457, 0.6573, 0.6866], ["Mg", 0.4595, 0.8413, 0.7482], ["Si", 0.7134, 0.0331, 0.8471], ["Si", 0.7112, 0.6425, 0.8629], ["O", 0.5857, 0.6678, 0.8647], ["O", 0.6404, 0.9559, 0.8765], ["Si", 0.2077, 0.2015, 0.7099], ["O", 0.0581, 0.2784, 0.7602], ["O", 0.7857, 0.095, 0.9657], ["O", 0.365, 0.6079, 0.8247], ["O", 0.0443, 0.7858, 0.6577]]}, "definitions": "The barrier for holes is the channel's valence edge less the insulator's, and that for electrons is the insulator's conduction edge less the channel's. By our own rule, the glass's valence edge passes over one filled level for every 20 anions, which in oxides usually puts it 0.2 to 0.7 eV under the highest, and with nitrogen can put it further. Its conduction edge passes over up to as many empty levels that are spread over fewer than ten atoms.", "run_times": ["r²SCAN and HSE06 on the channel's crystal (4 atoms): 11 s on 16 vCPUs (Intel Xeon).", "melt, quench and vibrations of the glass with PET-MAD, 6 runs (112 atoms): 4,597 to 8,632 s each on 4 vCPUs (AMD EPYC).", "r²SCAN relaxation of the glass in the DFT code, 6 runs (112 atoms): 106 to 1,488 s each on 16 vCPUs (AMD EPYC, Intel Xeon).", "levels of the glass in the DFT code, once with HSE06 and twice with dielectric-dependent PBE0, 6 runs (112 atoms): 199 to 477 s each on 16 vCPUs (AMD EPYC, Intel Xeon).", "melt and quench of the insulator on the channel with PET-MAD, 10 runs (303 atoms): 813 to 2,478 s each on 16 vCPUs (AMD EPYC, Intel Xeon).", "r²SCAN relaxation of the stack in the DFT code, 10 runs (393 atoms): 374 to 812 s each on 16 vCPUs (AMD EPYC, Intel Xeon)."]}